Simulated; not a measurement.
{"formula": "BaLaMnS4", "space_group": "Cmcm", "property": "orbital make-up of the electronic states", "method": {"name": "r²SCAN, with Löwdin's projections of the states", "program": "our DFT code", "known_error": "In our tests on 61 crystals, our DFT code and VASP agreed within 0.05 eV on a centre and 1 point on a share nine times in ten, but another choice of orbitals often changes a share by 10 to 60% of itself, and typically moves a centre by 0.1 eV, or by 0.3 for an early metal's d and 0.7 for a metal's p."}, "notes": ["Our DFT code projects the states on free atoms' orbitals, made orthogonal by Löwdin's method, and our own script averages over energy, so counts and shares are approximate.", "A shell's centre is the mean energy of the middle 80% of its filled states, over all its element's atoms, and its marks are the means around their 10% and 90% points. Its count includes its share of the bonds, so a formally empty shell has one too.", "Energies are from the Fermi level, and states are counted down to −12 eV, or −17 for Ba 5p, La 5d and S 3p. A shell may have gaps between its marks, so its centre is a mean and needn't be a level. Weight in a distant band can pull a mark far out, and the centre too.", "Densities of states are of both spins, and are converged to about 5%, except beside narrow peaks and in dips. Those at the Fermi level are averaged over about 0.1 eV, so beside a steep edge they take in its tail.", "The rest of the states lies in shells that aren't named, such as most elements' outer s, or in no orbital, as between the atoms. Most metals' empty p shells aren't projected on, so their neighbours' counts and shares take in part of that weight.", "The empty d shell of Ba is projected on for the shares, and not for the counts.", "The d shells of Ba and La are wide enough to take in part of the neighbours' states, so their weight in the filled states and at the Fermi level can be too high.", "The f shell of La is empty in the free atom, so its count is mixed in from other states, and its weight in the filled states and at the Fermi level depends much on the projection.", "These states are calculated without spin–orbit coupling, which would split Ba 5p.", "The remaining notes are on the crystal's structure and ground state.", "Without a U, r²SCAN can turn an insulating sulfide or selenide with moments into a metal, as r²SCAN did GaV₄S₈ in our tests, though most such metals had no gap in HSE06 either.", "r²SCAN can give a metal moments that are too large, or that the real one lacks, and can choose the wrong order."], "structure": {"cell": {"a": 6.584, "b": 15.233, "c": 6.623}, "sites": [["Ba", "4c", 0, 0.1067, 0.25], ["La", "4c", 0, 0.3829, 0.25], ["Mn", "4c", 0, 0.7529, 0.25], ["S", "4c", 0, 0.5715, 0.25], ["S", "4c", 0, 0.9097, 0.25], ["S", "8d", 0.25, 0.25, 0]], "relaxed_in": "r²SCAN", "starting_structure": "a calculated one from the Alexandria database"}, "values": {"filled_shells": {"Ba 5p": {"electrons_per_atom": 6.0, "centre_eV": -12.48, "lower_mark_eV": -13.5, "upper_mark_eV": -11.4}, "La 5d": {"electrons_per_atom": 1.6, "centre_eV": null, "lower_mark_eV": null, "upper_mark_eV": -1.7}, "La 4f": {"electrons_per_atom": 0.2, "centre_eV": -1.99, "lower_mark_eV": -4.0, "upper_mark_eV": -1.1}, "Mn 3d": {"electrons_per_atom": 5.3, "centre_eV": -3.67, "lower_mark_eV": -5.2, "upper_mark_eV": -1.7}, "S 3p": {"electrons_per_atom": 4.9, "centre_eV": -2.79, "lower_mark_eV": -5.1, "upper_mark_eV": -1.2}}, "states_at_the_fermi_level_per_eV_per_atom": 0.13, "mean_states_per_eV_per_atom_in_ranges_from_the_fermi_level": {"−1.5 to 0 eV": 0.41, "−0.3 to 0 eV": 0.11, "0 to 0.3 eV": 0.16, "0 to 1.5 eV": 0.22}, "shares_at_the_fermi_level_percent": {"S 3p": 59, "Mn 3d": 29, "Ba 5d": 3, "La 5d": 2, "La 4f": 1, "the rest": 6}, "states_at_the_fermi_level_per_eV_per_atom_of_its_element": {"Ba 5d": 0.022, "La 5d": 0.018, "La 4f": 0.01, "Mn 3d": 0.25, "S 3p": 0.13}}, "ground_state": {"method": "r²SCAN", "program": "our DFT code", "energy_above_hull_meV_per_atom": 68, "magnetic_order": "ferromagnetic"}, "notes_on_the_results": {"notes": ["Part of La 5d lies far down, among the s bands, which pull its lower mark down to −12.5 eV, and can pull its centre too, which comes out at −3.98 eV, so neither is given as a value.", "Within 1.5 eV of the Fermi level the density of states, per eV and atom and averaged over about 0.1 eV, is highest (1.23) at −1.20 eV. Within 1.5 eV of the Fermi level it is lowest (0.092) at +0.85 eV."]}, "run_times": {"this_property": ["Our DFT code, r²SCAN single point with density of states, 2 runs (14 atoms, 6×6×6 k-mesh, 1,210-point k-mesh for the density of states, spin-polarised): 89 s to 1.7 min each on 16 vCPUs (AMD EPYC).", "Of these, the runs added for the analysis of the shells (methods run: r²SCAN) used 27 vCPU-minutes.", "Of these, the runs added for the analysis of the Fermi level (methods run: r²SCAN) used 24 vCPU-minutes.", "A calculation may also rest on runs that weren't added for it."]}}